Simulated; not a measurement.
{"series": "on α-cristobalite SiO₂(101) with 4.9 single silanols per nm²: first M(OEt)₄ binds at O–H and loses OEt as EtOH; and in this step H₂O replaces the grafted group's OEt with OH, releasing EtOH", "what_changes": "the central atom M", "about": "These values are gathered from the members' own records, and the series may have further members that aren't given here. A pair of members is compared in the methods that have both. The methods disagree on it if two put it in opposite orders, each by more than any stated margin, and it's otherwise too close to tell if one is within that margin. Signs are counted likewise. A percentage is null where the mean size is within the margin. Agreement between methods doesn't show that they're right.", "quantities": [{"quantity": "the barrier from the lowest earlier minimum on the surface to the saddle, in eV", "methods_and_checks": [{"for": ["Hf"], "about": "Plane-wave PAW DFT on slabs in the DFT code, with no zero-point terms. A learned potential proposed the structures, r²SCAN+rVV10 converged them, and any other method is a single point on those. This sort of step missed our check against measurements. Against 4 measured apparent activation energies, of silanes with silica's OH and of water with Al–CH₃, with zero-point terms added, r²SCAN+rVV10 was off by 0.27 eV on average (31% of their mean size), and too low in 2. On the same structures the error was 0.26 eV (30%) in HSE06-D3(BJ), 0.28 eV (33%) in rev-vdW-DF2, 0.48 eV (56%) in RPBE. Of 5 differences over 0.3 eV between those cases, r²SCAN+rVV10 had the right sign in 3, and was off by 0.45 eV (55%) on average. One reference was measured in supercritical CO₂, and one is our slope through two measured rates. No barrier of a metal precursor, or on a nitride, was checked. As a rough test of energies, one molecule's ligand exchanges in r²SCAN+rVV10 released this share of a whole cycle's measured heat, which includes the film's condensation: 72% for Al₂O₃. RPBE has no dispersion term, so can put a state that dispersion binds, as it does a large adsorbed molecule, far too high. The methods' agreement is therefore also counted without it."}, {"for": ["Si"], "about": "Plane-wave PAW DFT on slabs in the DFT code, with no zero-point terms. A learned potential proposed the structures, r²SCAN+rVV10 converged them, and any other method is a single point on those. This sort of step missed our check against measurements. Against 4 measured apparent activation energies, of silanes with silica's OH and of water with Al–CH₃, with zero-point terms added, r²SCAN+rVV10 was off by 0.27 eV on average (31% of their mean size), and too low in 2. On the same structures the error was 0.26 eV (30%) in HSE06-D3(BJ), 0.28 eV (33%) in rev-vdW-DF2, 0.48 eV (56%) in RPBE. Of 5 differences over 0.3 eV between those cases, r²SCAN+rVV10 had the right sign in 3, and was off by 0.45 eV (55%) on average. One reference was measured in supercritical CO₂, and one is our slope through two measured rates. No barrier of a metal precursor, or on a nitride, was checked. As a rough test of energies, one molecule's ligand exchanges in r²SCAN+rVV10 released this share of a whole cycle's measured heat, which includes the film's condensation: 72% for Al₂O₃. RPBE has no dispersion term, so can put a state that dispersion binds, as it does a large adsorbed molecule, far too high. The methods' agreement is therefore also counted without it. A value “on a cluster” is a hybrid's on the slab, corrected to the named method on a cluster that is cut from it, and so isn't independent of that hybrid's."}], "members": [{"member": "Hf", "r²SCAN+rVV10": 0.39, "HSE06-D3(BJ)": 0.33, "rev-vdW-DF2": 0.32, "RPBE": 0.3, "ωB97M-V": 0.51}, {"member": "Si", "note": "Its own record lists a doubt.", "r²SCAN+rVV10": 1.24, "CCSD(T) on a cluster": 1.49, "HSE06-D3(BJ)": 1.42, "rev-vdW-DF2": 1.26, "RPBE": 1.65, "ωB97M-V": 1.43}], "agreement": {"margin": 0.03, "all methods but RPBE and CCSD(T) on a cluster": {"on_each_member's_sign": {"agree": 2, "disagree": 0}, "on_each_pair's_order": {"agree": 1, "disagree": 0}}, "all methods": {"on_each_member's_sign": {"agree": 2, "disagree": 0}, "on_each_pair's_order": {"agree": 1, "disagree": 0}}, "HSE06-D3(BJ) against r²SCAN+rVV10": {"on_each_member's_sign": {"agree": 2, "disagree": 0}, "on_each_pair's_order": {"agree": 1, "disagree": 0}, "mean_difference": 0.06, "mean_absolute_difference_as_percent_of_the_mean_size": 14.7, "mean_absolute_difference_in_changes_between_members_as_percent_of_their_mean_size": 28.2}, "rev-vdW-DF2 against r²SCAN+rVV10": {"on_each_member's_sign": {"agree": 2, "disagree": 0}, "on_each_pair's_order": {"agree": 1, "disagree": 0}, "mean_difference": -0.025, "mean_absolute_difference_as_percent_of_the_mean_size": 5.5, "mean_absolute_difference_in_changes_between_members_as_percent_of_their_mean_size": 10.6}, "ωB97M-V against r²SCAN+rVV10": {"on_each_member's_sign": {"agree": 2, "disagree": 0}, "on_each_pair's_order": {"agree": 1, "disagree": 0}, "mean_difference": 0.155, "mean_absolute_difference_as_percent_of_the_mean_size": 19.0, "mean_absolute_difference_in_changes_between_members_as_percent_of_their_mean_size": 8.2}, "RPBE against r²SCAN+rVV10": {"on_each_member's_sign": {"agree": 2, "disagree": 0}, "on_each_pair's_order": {"agree": 1, "disagree": 0}, "mean_difference": 0.16, "mean_absolute_difference_as_percent_of_the_mean_size": 30.7, "mean_absolute_difference_in_changes_between_members_as_percent_of_their_mean_size": 58.8}}}, {"quantity": "the largest rise on the whole way from the reactants to the products, any desorption included, in eV", "methods_and_checks": [{"for": ["Hf"], "about": "Plane-wave PAW DFT on slabs in the DFT code, with no zero-point terms. A learned potential proposed the structures, r²SCAN+rVV10 converged them, and any other method is a single point on those. This sort of step missed our check against measurements. Against 4 measured apparent activation energies, of silanes with silica's OH and of water with Al–CH₃, with zero-point terms added, r²SCAN+rVV10 was off by 0.27 eV on average (31% of their mean size), and too low in 2. On the same structures the error was 0.26 eV (30%) in HSE06-D3(BJ), 0.28 eV (33%) in rev-vdW-DF2, 0.48 eV (56%) in RPBE. Of 5 differences over 0.3 eV between those cases, r²SCAN+rVV10 had the right sign in 3, and was off by 0.45 eV (55%) on average. One reference was measured in supercritical CO₂, and one is our slope through two measured rates. No barrier of a metal precursor, or on a nitride, was checked. As a rough test of energies, one molecule's ligand exchanges in r²SCAN+rVV10 released this share of a whole cycle's measured heat, which includes the film's condensation: 72% for Al₂O₃. RPBE has no dispersion term, so can put a state that dispersion binds, as it does a large adsorbed molecule, far too high. The methods' agreement is therefore also counted without it."}, {"for": ["Si"], "about": "Plane-wave PAW DFT on slabs in the DFT code, with no zero-point terms. A learned potential proposed the structures, r²SCAN+rVV10 converged them, and any other method is a single point on those. This sort of step missed our check against measurements. Against 4 measured apparent activation energies, of silanes with silica's OH and of water with Al–CH₃, with zero-point terms added, r²SCAN+rVV10 was off by 0.27 eV on average (31% of their mean size), and too low in 2. On the same structures the error was 0.26 eV (30%) in HSE06-D3(BJ), 0.28 eV (33%) in rev-vdW-DF2, 0.48 eV (56%) in RPBE. Of 5 differences over 0.3 eV between those cases, r²SCAN+rVV10 had the right sign in 3, and was off by 0.45 eV (55%) on average. One reference was measured in supercritical CO₂, and one is our slope through two measured rates. No barrier of a metal precursor, or on a nitride, was checked. As a rough test of energies, one molecule's ligand exchanges in r²SCAN+rVV10 released this share of a whole cycle's measured heat, which includes the film's condensation: 72% for Al₂O₃. RPBE has no dispersion term, so can put a state that dispersion binds, as it does a large adsorbed molecule, far too high. The methods' agreement is therefore also counted without it. A value “on a cluster” is a hybrid's on the slab, corrected to the named method on a cluster that is cut from it, and so isn't independent of that hybrid's."}], "members": [{"member": "Hf", "r²SCAN+rVV10": 1.41, "HSE06-D3(BJ)": 1.2, "rev-vdW-DF2": 1.21, "RPBE": 0.3, "ωB97M-V": 1.4}, {"member": "Si", "note": "Its own record lists a doubt.", "r²SCAN+rVV10": 1.24, "CCSD(T) on a cluster": 1.49, "HSE06-D3(BJ)": 1.42, "rev-vdW-DF2": 1.26, "RPBE": 1.65, "ωB97M-V": 1.43}], "agreement": {"margin": 0.03, "all methods but RPBE and CCSD(T) on a cluster": {"on_each_member's_sign": {"agree": 2, "disagree": 0}, "on_each_pair's_order": {"agree": 0, "disagree": 1}}, "all methods": {"on_each_member's_sign": {"agree": 2, "disagree": 0}, "on_each_pair's_order": {"agree": 0, "disagree": 1}}, "HSE06-D3(BJ) against r²SCAN+rVV10": {"on_each_member's_sign": {"agree": 2, "disagree": 0}, "on_each_pair's_order": {"agree": 0, "disagree": 1}, "mean_difference": -0.015, "mean_absolute_difference_as_percent_of_the_mean_size": 14.7, "mean_absolute_difference_in_changes_between_members_as_percent_of_their_mean_size": 229.4}, "rev-vdW-DF2 against r²SCAN+rVV10": {"on_each_member's_sign": {"agree": 2, "disagree": 0}, "on_each_pair's_order": {"agree": 0, "disagree": 1}, "mean_difference": -0.09, "mean_absolute_difference_as_percent_of_the_mean_size": 8.3, "mean_absolute_difference_in_changes_between_members_as_percent_of_their_mean_size": 129.4}, "ωB97M-V against r²SCAN+rVV10": {"on_each_member's_sign": {"agree": 2, "disagree": 0}, "on_each_pair's_order": {"agree": 0, "disagree": 0, "too_close_to_tell": 1}, "mean_difference": 0.09, "mean_absolute_difference_as_percent_of_the_mean_size": 7.5, "mean_absolute_difference_in_changes_between_members_as_percent_of_their_mean_size": 117.6}, "RPBE against r²SCAN+rVV10": {"on_each_member's_sign": {"agree": 2, "disagree": 0}, "on_each_pair's_order": {"agree": 0, "disagree": 1}, "mean_difference": -0.35, "mean_absolute_difference_as_percent_of_the_mean_size": 57.4, "mean_absolute_difference_in_changes_between_members_as_percent_of_their_mean_size": 894.1}}}, {"quantity": "the saddle's energy from the gas, in eV", "methods_and_checks": [{"for": ["Hf"], "about": "Plane-wave PAW DFT on slabs in the DFT code, with no zero-point terms. A learned potential proposed the structures, r²SCAN+rVV10 converged them, and any other method is a single point on those. This sort of step missed our check against measurements. Against 4 measured apparent activation energies, of silanes with silica's OH and of water with Al–CH₃, with zero-point terms added, r²SCAN+rVV10 was off by 0.27 eV on average (31% of their mean size), and too low in 2. On the same structures the error was 0.26 eV (30%) in HSE06-D3(BJ), 0.28 eV (33%) in rev-vdW-DF2, 0.48 eV (56%) in RPBE. Of 5 differences over 0.3 eV between those cases, r²SCAN+rVV10 had the right sign in 3, and was off by 0.45 eV (55%) on average. One reference was measured in supercritical CO₂, and one is our slope through two measured rates. No barrier of a metal precursor, or on a nitride, was checked. As a rough test of energies, one molecule's ligand exchanges in r²SCAN+rVV10 released this share of a whole cycle's measured heat, which includes the film's condensation: 72% for Al₂O₃. RPBE has no dispersion term, so can put a state that dispersion binds, as it does a large adsorbed molecule, far too high. The methods' agreement is therefore also counted without it."}, {"for": ["Si"], "about": "Plane-wave PAW DFT on slabs in the DFT code, with no zero-point terms. A learned potential proposed the structures, r²SCAN+rVV10 converged them, and any other method is a single point on those. This sort of step missed our check against measurements. Against 4 measured apparent activation energies, of silanes with silica's OH and of water with Al–CH₃, with zero-point terms added, r²SCAN+rVV10 was off by 0.27 eV on average (31% of their mean size), and too low in 2. On the same structures the error was 0.26 eV (30%) in HSE06-D3(BJ), 0.28 eV (33%) in rev-vdW-DF2, 0.48 eV (56%) in RPBE. Of 5 differences over 0.3 eV between those cases, r²SCAN+rVV10 had the right sign in 3, and was off by 0.45 eV (55%) on average. One reference was measured in supercritical CO₂, and one is our slope through two measured rates. No barrier of a metal precursor, or on a nitride, was checked. As a rough test of energies, one molecule's ligand exchanges in r²SCAN+rVV10 released this share of a whole cycle's measured heat, which includes the film's condensation: 72% for Al₂O₃. RPBE has no dispersion term, so can put a state that dispersion binds, as it does a large adsorbed molecule, far too high. The methods' agreement is therefore also counted without it. A value “on a cluster” is a hybrid's on the slab, corrected to the named method on a cluster that is cut from it, and so isn't independent of that hybrid's."}], "members": [{"member": "Hf", "r²SCAN+rVV10": -0.53, "HSE06-D3(BJ)": -0.46, "rev-vdW-DF2": -0.47, "RPBE": -0.1, "ωB97M-V": -0.35}, {"member": "Si", "note": "Its own record lists a doubt.", "r²SCAN+rVV10": 0.49, "CCSD(T) on a cluster": 0.82, "HSE06-D3(BJ)": 0.69, "rev-vdW-DF2": 0.56, "RPBE": 1.27, "ωB97M-V": 0.76}], "agreement": {"margin": 0.03, "all methods but RPBE and CCSD(T) on a cluster": {"on_each_member's_sign": {"agree": 2, "disagree": 0}, "on_each_pair's_order": {"agree": 1, "disagree": 0}}, "all methods": {"on_each_member's_sign": {"agree": 2, "disagree": 0}, "on_each_pair's_order": {"agree": 1, "disagree": 0}}, "HSE06-D3(BJ) against r²SCAN+rVV10": {"on_each_member's_sign": {"agree": 2, "disagree": 0}, "on_each_pair's_order": {"agree": 1, "disagree": 0}, "mean_difference": 0.135, "mean_absolute_difference_as_percent_of_the_mean_size": 26.5, "mean_absolute_difference_in_changes_between_members_as_percent_of_their_mean_size": 12.7}, "rev-vdW-DF2 against r²SCAN+rVV10": {"on_each_member's_sign": {"agree": 2, "disagree": 0}, "on_each_pair's_order": {"agree": 1, "disagree": 0}, "mean_difference": 0.065, "mean_absolute_difference_as_percent_of_the_mean_size": 12.7, "mean_absolute_difference_in_changes_between_members_as_percent_of_their_mean_size": 1.0}, "ωB97M-V against r²SCAN+rVV10": {"on_each_member's_sign": {"agree": 2, "disagree": 0}, "on_each_pair's_order": {"agree": 1, "disagree": 0}, "mean_difference": 0.225, "mean_absolute_difference_as_percent_of_the_mean_size": 44.1, "mean_absolute_difference_in_changes_between_members_as_percent_of_their_mean_size": 8.8}, "RPBE against r²SCAN+rVV10": {"on_each_member's_sign": {"agree": 2, "disagree": 0}, "on_each_pair's_order": {"agree": 1, "disagree": 0}, "mean_difference": 0.605, "mean_absolute_difference_as_percent_of_the_mean_size": 118.6, "mean_absolute_difference_in_changes_between_members_as_percent_of_their_mean_size": 34.3}}}, {"quantity": "the adsorption energy, in eV", "methods_and_checks": [{"for": ["Hf"], "about": "Plane-wave PAW DFT on slabs in the DFT code, with no zero-point terms. A learned potential proposed the structures, r²SCAN+rVV10 converged them, and any other method is a single point on those. This sort of step missed our check against measurements. Against 4 measured apparent activation energies, of silanes with silica's OH and of water with Al–CH₃, with zero-point terms added, r²SCAN+rVV10 was off by 0.27 eV on average (31% of their mean size), and too low in 2. On the same structures the error was 0.26 eV (30%) in HSE06-D3(BJ), 0.28 eV (33%) in rev-vdW-DF2, 0.48 eV (56%) in RPBE. Of 5 differences over 0.3 eV between those cases, r²SCAN+rVV10 had the right sign in 3, and was off by 0.45 eV (55%) on average. One reference was measured in supercritical CO₂, and one is our slope through two measured rates. No barrier of a metal precursor, or on a nitride, was checked. As a rough test of energies, one molecule's ligand exchanges in r²SCAN+rVV10 released this share of a whole cycle's measured heat, which includes the film's condensation: 72% for Al₂O₃. RPBE has no dispersion term, so can put a state that dispersion binds, as it does a large adsorbed molecule, far too high. The methods' agreement is therefore also counted without it."}, {"for": ["Si"], "about": "Plane-wave PAW DFT on slabs in the DFT code, with no zero-point terms. A learned potential proposed the structures, r²SCAN+rVV10 converged them, and any other method is a single point on those. This sort of step missed our check against measurements. Against 4 measured apparent activation energies, of silanes with silica's OH and of water with Al–CH₃, with zero-point terms added, r²SCAN+rVV10 was off by 0.27 eV on average (31% of their mean size), and too low in 2. On the same structures the error was 0.26 eV (30%) in HSE06-D3(BJ), 0.28 eV (33%) in rev-vdW-DF2, 0.48 eV (56%) in RPBE. Of 5 differences over 0.3 eV between those cases, r²SCAN+rVV10 had the right sign in 3, and was off by 0.45 eV (55%) on average. One reference was measured in supercritical CO₂, and one is our slope through two measured rates. No barrier of a metal precursor, or on a nitride, was checked. As a rough test of energies, one molecule's ligand exchanges in r²SCAN+rVV10 released this share of a whole cycle's measured heat, which includes the film's condensation: 72% for Al₂O₃. RPBE has no dispersion term, so can put a state that dispersion binds, as it does a large adsorbed molecule, far too high. The methods' agreement is therefore also counted without it. A value “on a cluster” is a hybrid's on the slab, corrected to the named method on a cluster that is cut from it, and so isn't independent of that hybrid's."}], "members": [{"member": "Hf", "r²SCAN+rVV10": -0.92, "HSE06-D3(BJ)": -0.79, "rev-vdW-DF2": -0.79, "RPBE": -0.4, "ωB97M-V": -0.86}, {"member": "Si", "note": "Its own record lists a doubt.", "r²SCAN+rVV10": -0.75, "CCSD(T) on a cluster": -0.67, "HSE06-D3(BJ)": -0.74, "rev-vdW-DF2": -0.7, "RPBE": -0.38, "ωB97M-V": -0.68}], "agreement": {"margin": 0.03, "all methods but RPBE and CCSD(T) on a cluster": {"on_each_member's_sign": {"agree": 2, "disagree": 0}, "on_each_pair's_order": {"agree": 1, "disagree": 0}}, "all methods": {"on_each_member's_sign": {"agree": 2, "disagree": 0}, "on_each_pair's_order": {"agree": 0, "disagree": 0, "too_close_to_tell": 1}}, "HSE06-D3(BJ) against r²SCAN+rVV10": {"on_each_member's_sign": {"agree": 2, "disagree": 0}, "on_each_pair's_order": {"agree": 1, "disagree": 0}, "mean_difference": 0.07, "mean_absolute_difference_as_percent_of_the_mean_size": 8.4, "mean_absolute_difference_in_changes_between_members_as_percent_of_their_mean_size": 70.6}, "rev-vdW-DF2 against r²SCAN+rVV10": {"on_each_member's_sign": {"agree": 2, "disagree": 0}, "on_each_pair's_order": {"agree": 1, "disagree": 0}, "mean_difference": 0.09, "mean_absolute_difference_as_percent_of_the_mean_size": 10.8, "mean_absolute_difference_in_changes_between_members_as_percent_of_their_mean_size": 47.1}, "ωB97M-V against r²SCAN+rVV10": {"on_each_member's_sign": {"agree": 2, "disagree": 0}, "on_each_pair's_order": {"agree": 1, "disagree": 0}, "mean_difference": 0.065, "mean_absolute_difference_as_percent_of_the_mean_size": 7.8, "mean_absolute_difference_in_changes_between_members_as_percent_of_their_mean_size": 5.9}, "RPBE against r²SCAN+rVV10": {"on_each_member's_sign": {"agree": 2, "disagree": 0}, "on_each_pair's_order": {"agree": 0, "disagree": 0, "too_close_to_tell": 1}, "mean_difference": 0.445, "mean_absolute_difference_as_percent_of_the_mean_size": 53.3, "mean_absolute_difference_in_changes_between_members_as_percent_of_their_mean_size": 88.2}}}, {"quantity": "the reaction energy, in eV", "methods_and_checks": [{"for": ["Hf"], "about": "Plane-wave PAW DFT on slabs in the DFT code, with no zero-point terms. A learned potential proposed the structures, r²SCAN+rVV10 converged them, and any other method is a single point on those. This sort of step missed our check against measurements. Against 4 measured apparent activation energies, of silanes with silica's OH and of water with Al–CH₃, with zero-point terms added, r²SCAN+rVV10 was off by 0.27 eV on average (31% of their mean size), and too low in 2. On the same structures the error was 0.26 eV (30%) in HSE06-D3(BJ), 0.28 eV (33%) in rev-vdW-DF2, 0.48 eV (56%) in RPBE. Of 5 differences over 0.3 eV between those cases, r²SCAN+rVV10 had the right sign in 3, and was off by 0.45 eV (55%) on average. One reference was measured in supercritical CO₂, and one is our slope through two measured rates. No barrier of a metal precursor, or on a nitride, was checked. As a rough test of energies, one molecule's ligand exchanges in r²SCAN+rVV10 released this share of a whole cycle's measured heat, which includes the film's condensation: 72% for Al₂O₃. RPBE has no dispersion term, so can put a state that dispersion binds, as it does a large adsorbed molecule, far too high. The methods' agreement is therefore also counted without it."}, {"for": ["Si"], "about": "Plane-wave PAW DFT on slabs in the DFT code, with no zero-point terms. A learned potential proposed the structures, r²SCAN+rVV10 converged them, and any other method is a single point on those. This sort of step missed our check against measurements. Against 4 measured apparent activation energies, of silanes with silica's OH and of water with Al–CH₃, with zero-point terms added, r²SCAN+rVV10 was off by 0.27 eV on average (31% of their mean size), and too low in 2. On the same structures the error was 0.26 eV (30%) in HSE06-D3(BJ), 0.28 eV (33%) in rev-vdW-DF2, 0.48 eV (56%) in RPBE. Of 5 differences over 0.3 eV between those cases, r²SCAN+rVV10 had the right sign in 3, and was off by 0.45 eV (55%) on average. One reference was measured in supercritical CO₂, and one is our slope through two measured rates. No barrier of a metal precursor, or on a nitride, was checked. As a rough test of energies, one molecule's ligand exchanges in r²SCAN+rVV10 released this share of a whole cycle's measured heat, which includes the film's condensation: 72% for Al₂O₃. RPBE has no dispersion term, so can put a state that dispersion binds, as it does a large adsorbed molecule, far too high. The methods' agreement is therefore also counted without it. A value “on a cluster” is a hybrid's on the slab, corrected to the named method on a cluster that is cut from it, and so isn't independent of that hybrid's."}], "members": [{"member": "Hf", "r²SCAN+rVV10": 0.1, "HSE06-D3(BJ)": 0.11, "rev-vdW-DF2": 0.11, "RPBE": -0.19, "ωB97M-V": 0.12}, {"member": "Si", "note": "Its own record lists a doubt.", "r²SCAN+rVV10": 0.11, "HSE06-D3(BJ)": 0.12, "rev-vdW-DF2": 0.13, "RPBE": -0.16, "ωB97M-V": 0.15}], "agreement": {"margin": 0.03, "all methods but RPBE": {"on_each_member's_sign": {"agree": 2, "disagree": 0}, "on_each_pair's_order": {"agree": 0, "disagree": 0, "too_close_to_tell": 1}}, "all methods": {"on_each_member's_sign": {"agree": 0, "disagree": 2}, "on_each_pair's_order": {"agree": 0, "disagree": 0, "too_close_to_tell": 1}}, "HSE06-D3(BJ) against r²SCAN+rVV10": {"on_each_member's_sign": {"agree": 2, "disagree": 0}, "on_each_pair's_order": {"agree": 0, "disagree": 0, "too_close_to_tell": 1}, "mean_difference": 0.01, "mean_absolute_difference_as_percent_of_the_mean_size": 9.5, "mean_absolute_difference_in_changes_between_members_as_percent_of_their_mean_size": null}, "rev-vdW-DF2 against r²SCAN+rVV10": {"on_each_member's_sign": {"agree": 2, "disagree": 0}, "on_each_pair's_order": {"agree": 0, "disagree": 0, "too_close_to_tell": 1}, "mean_difference": 0.015, "mean_absolute_difference_as_percent_of_the_mean_size": 14.3, "mean_absolute_difference_in_changes_between_members_as_percent_of_their_mean_size": null}, "ωB97M-V against r²SCAN+rVV10": {"on_each_member's_sign": {"agree": 2, "disagree": 0}, "on_each_pair's_order": {"agree": 0, "disagree": 0, "too_close_to_tell": 1}, "mean_difference": 0.03, "mean_absolute_difference_as_percent_of_the_mean_size": 28.6, "mean_absolute_difference_in_changes_between_members_as_percent_of_their_mean_size": null}, "RPBE against r²SCAN+rVV10": {"on_each_member's_sign": {"agree": 0, "disagree": 2}, "on_each_pair's_order": {"agree": 0, "disagree": 0, "too_close_to_tell": 1}, "mean_difference": -0.28, "mean_absolute_difference_as_percent_of_the_mean_size": 266.7, "mean_absolute_difference_in_changes_between_members_as_percent_of_their_mean_size": null}}}]}